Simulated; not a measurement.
{"material": "amorphous SiO₂/largely crystalline HfO₂ with an oxide layer of 75% Mo and 25% Pa", "family": "dipole layers between amorphous silica and largely crystalline hafnia", "design": {"dopant": "Pa", "codopant": "Mo", "share": 75}, "added_cations_1e14_per_cm2": {"Mo": 5.44, "Pa": 1.81}, "method": "Learned potentials made this structure. NEP89 quenched the two films, and PET-MAD relaxed them, and then, with every mass set to 25 u, melted the middle of the stack at 5000 K, held it at 3200 K for 4.5 ps, cooled it to 1400 K in 9 ps and then to 100 K, and relaxed it. r²SCAN at 500 eV (PAW, Γ point, dipole correction) then relaxed it for up to 12 steps, towards 0.12 eV/Å. Atoms tagged 0 stayed where the potentials put them, and those tagged 2 moved as one body. The undoped stacks' and crystalline oxides' values were calculated beforehand in the DFT code, with the same PAW files. A threshold shift is the vacuum step of a blank, which is the same stack with a layer of HfO₂, less this stack's.", "check_against_measurements": "This method missed its check: for six elements, differences between mean shifts were 0.32 V off, where 0.25 was allowed and predicting no change gives 0.44. That supports a large change's direction, and not its size. The other quantities are unchecked. No measured shift was compared for Mo. No measured shift was compared for Pa.", "limits": "There is no silicon channel, gate metal or fixed charge, and the layer was put at the interface by hand. The potentials have no explicit long-range electrostatics. PET-MAD's energies favour large dipoles more than r²SCAN's do, so it probably exaggerates differences between layers. The slab's free faces can set its gap. The melt's height is fixed by an assumed volume for each oxide, which the added thickness mostly repeats.", "note": "This is one small glass. Its step scatters from glass to glass by 0.6 to 1.2 V, depending on the layer, so only the mean of many is a prediction. A state's shares are as the DFT code divides it among the atoms, and another division would give other shares.", "zero_of_the_shifts": "The blank only adds HfO₂ to HfO₂, which should shift nothing, yet its vacuum step lies 0.26 ± 0.05 V from that of the stack with no layer, for an unknown cause. So the zero of these shifts is unsure by about that much, and those from the blank were mostly more negative than the measured ones. This layer's mean shift is negative from the blank and positive from the stack with no layer, so the calculation doesn't show which way it moves a threshold.", "threshold_shift_of_all_cells_V": {"mean": -0.238, "standard_error": 0.08, "cells": 124, "mean_from_the_stack_with_no_layer": 0.026}, "r2SCAN": {"vacuum_step_hafnia_less_silica_eV": -0.828, "slab_gap_eV": 2.722, "highest_filled_state_shares": {"Si": 0.0, "O": 0.94, "Hf": 0.04, "Mo": 0.0, "Pa": 0.01}, "lowest_empty_state_shares": {"Si": 0.0, "O": 0.35, "Hf": 0.03, "Mo": 0.56, "Pa": 0.06}, "threshold_shift_V": -1.038, "largest_force_left_eV_per_angstrom": 0.106, "dopants": {"Mo": {"effective_coordination_number": 3.88, "oxygen_bond_angstrom": 1.783, "share_of_its_oxygens_on_Si": 0.23, "share_of_its_oxygens_on_Hf": 0.5}, "Pa": {"effective_coordination_number": 3.92, "oxygen_bond_angstrom": 2.109, "share_of_its_oxygens_on_Si": 0.18, "share_of_its_oxygens_on_Hf": 0.73}}, "Si_O_Si_bridges": 42, "oxygens_on_one_Si": 12, "O_O_bonds": 0}, "structure_from_the_learned_potentials": {"cell_angstrom": [10.5, 10.5, 31.0], "elements": "Si O O O O Si O Si O O O O O O O O Si O O O O Si Si O Si Si Si Si O O O O O O O O O Si O O O Si Si O O O Si O Si Si Si Si O O Si O O O O O O O Si Si O O Si Si O Si O O O O O O O Hf O O O O O O Hf Hf Hf Hf Hf Hf Hf O O Hf Hf Hf Hf Hf Hf Hf Hf Hf Hf O O O O O Hf O O O Hf O O Hf O O O O O O O O O O O O O Hf O O Hf O O O O O Hf O O O O O O O O O O O Mo O O O O O O O Mo Mo Mo O Pa O O O O O O Pa Mo O O Mo O", "tags": "0000011001100101111111111000100010000001101111100111010010010100111111102211121211121211122221211111122122122111212211122212221222112222111221121111111111111111111111111111111", "positions_angstrom": [[9.438, 1.567, 7.551], [3.667, 6.087, 7.71], [10.252, 8.343, 5.93], [7.912, 2.169, 7.704], [0.241, 3.894, 8.832], [2.125, 9.035, 13.022], [3.98, 9.492, 17.108], [0.986, 3.529, 7.459], [6.335, 0.138, 7.465], [4.907, 1.49, 14.867], [5.732, 9.445, 10.581], [3.45, 8.221, 9.234], [4.907, 9.695, 5.574], [1.487, 1.761, 11.079], [9.073, 8.654, 8.43], [10.352, 6.532, 12.626], [1.33, 6.466, 11.925], [7.064, 10.196, 14.659], [1.184, 5.843, 10.438], [10.059, 4.369, 13.964], [2.904, 10.251, 12.349], [6.652, 6.455, 13.544], [8.074, 8.965, 14.26], [10.042, 4.846, 17.179], [10.35, 5.064, 9.894], [6.342, 1.71, 7.82], [2.511, 9.424, 8.644], [1.383, 8.343, 6.134], [1.529, 0.801, 14.417], [2.467, 2.821, 7.581], [5.47, 8.047, 7.514], [5.261, 2.635, 7.004], [6.11, 1.017, 12.099], [9.355, 0.16, 6.77], [1.267, 4.969, 6.784], [10.402, 2.577, 6.695], [9.43, 6.233, 9.17], [3.481, 10.419, 5.985], [10.253, 1.352, 8.945], [1.616, 10.163, 9.745], [5.378, 6.788, 9.82], [2.72, 5.62, 6.464], [4.132, 0.435, 17.781], [9.585, 4.48, 11.226], [6.172, 1.543, 9.459], [5.904, 7.322, 12.354], [2.889, 1.206, 11.677], [7.583, 8.795, 6.185], [6.082, 9.27, 6.65], [5.542, 0.576, 10.594], [6.116, 7.846, 10.83], [9.058, 7.696, 9.691], [2.229, 6.995, 5.7], [9.87, 0.296, 11.203], [9.071, 9.065, 6.841], [2.196, 9.582, 5.415], [0.487, 9.396, 13.112], [1.453, 8.596, 7.74], [3.56, 4.339, 5.797], [7.662, 7.712, 10.45], [3.37, 10.364, 7.626], [10.108, 8.298, 10.776], [4.518, 7.212, 8.523], [3.714, 2.834, 6.484], [8.421, 9.234, 12.696], [3.122, 3.952, 10.924], [9.834, 9.373, 11.944], [9.417, 5.166, 12.733], [3.077, 1.487, 17.101], [0.535, 0.792, 10.199], [3.999, 1.043, 10.522], [3.457, 1.497, 5.554], [0.334, 9.796, 23.558], [3.838, 2.023, 23.767], [8.175, 5.428, 19.445], [2.113, 8.683, 21.883], [5.59, 0.553, 21.291], [7.337, 0.55, 25.147], [1.059, 6.85, 15.544], [7.333, 9.796, 23.56], [1.074, 9.771, 16.723], [5.546, 6.623, 18.168], [1.962, 7.41, 18.124], [5.585, 6.957, 25.578], [7.43, 4.452, 21.441], [3.836, 0.549, 25.146], [0.311, 10.117, 21.433], [7.379, 9.869, 21.392], [2.568, 8.198, 16.448], [2.085, 8.388, 24.043], [9.086, 3.141, 24.063], [9.084, 4.515, 25.532], [2.087, 1.7, 25.582], [9.207, 7.32, 20.348], [5.586, 8.387, 24.043], [2.009, 7.475, 20.021], [2.849, 2.094, 15.179], [5.406, 7.333, 20.117], [4.041, 4.479, 21.432], [5.76, 1.848, 19.768], [3.77, 9.981, 21.364], [7.335, 5.807, 25.157], [3.835, 5.807, 25.157], [5.507, 8.597, 21.889], [9.085, 6.956, 25.578], [5.584, 9.761, 25.51], [9.681, 1.086, 15.725], [2.083, 4.515, 25.532], [5.587, 3.139, 24.064], [3.142, 3.983, 14.61], [0.128, 0.749, 19.431], [3.84, 8.607, 19.906], [0.335, 5.806, 25.156], [5.683, 3.322, 21.979], [3.834, 4.547, 23.578], [0.336, 0.55, 25.146], [9.081, 0.606, 21.537], [2.223, 5.526, 12.92], [1.956, 3.795, 18.396], [0.334, 4.548, 23.576], [5.585, 4.515, 25.531], [7.336, 4.549, 23.577], [3.485, 6.148, 20.518], [0.336, 2.025, 23.767], [9.088, 9.76, 25.511], [2.084, 6.956, 25.576], [2.041, 0.773, 21.302], [3.836, 7.271, 23.761], [0.334, 7.27, 23.759], [9.086, 8.386, 24.043], [0.249, 8.668, 20.051], [5.846, 5.722, 21.194], [2.087, 3.139, 24.063], [9.086, 1.699, 25.585], [7.335, 7.27, 23.76], [7.338, 2.025, 23.768], [7.308, 8.212, 20.081], [9.049, 3.348, 22.061], [0.115, 4.519, 21.487], [5.588, 1.7, 25.585], [2.087, 9.762, 25.511], [3.69, 6.48, 16.198], [9.064, 8.611, 21.941], [3.831, 9.795, 23.558], [7.854, 5.557, 12.931], [8.874, 2.138, 17.865], [2.138, 7.852, 11.927], [7.342, 7.592, 14.497], [7.421, 2.989, 19.981], [3.682, 0.58, 19.397], [3.536, 4.156, 12.556], [2.07, 3.706, 21.721], [9.205, 7.403, 18.079], [0.52, 6.104, 20.329], [7.582, 0.508, 19.606], [3.345, 2.209, 12.885], [7.383, 2.493, 14.188], [5.181, 4.56, 12.478], [5.294, 5.748, 16.544], [6.348, 1.214, 13.923], [9.047, 1.72, 19.468], [4.152, 3.146, 19.918], [2.002, 2.293, 19.474], [9.411, 8.995, 15.129], [2.64, 8.734, 14.478], [10.306, 3.174, 19.98], [5.584, 1.131, 17.918], [7.376, 5.638, 16.571], [5.699, 5.76, 14.66], [1.142, 4.918, 15.442], [8.678, 5.77, 17.752], [1.174, 2.977, 15.876], [4.963, 4.149, 16.934], [0.223, 10.358, 15.304], [8.951, 5.866, 21.748]]}, "structure_after_r2SCAN": {"cell_angstrom": [10.5, 10.5, 31.0], "elements": "Si O O O O Si O Si O O O O O O O O Si O O O O Si Si O Si Si Si Si O O O O O O O O O Si O O O Si Si O O O Si O Si Si Si Si O O Si O O O O O O O Si Si O O Si Si O Si O O O O O O O Hf O O O O O O Hf Hf Hf Hf Hf Hf Hf O O Hf Hf Hf Hf Hf Hf Hf Hf Hf Hf O O O O O Hf O O O Hf O O Hf O O O O O O O O O O O O O Hf O O Hf O O O O O Hf O O O O O O O O O O O Mo O O O O O O O Mo Mo Mo O Pa O O O O O O Pa Mo O O Mo O", "tags": "0000011001100101111111111000100010000001101111100111010010010100111111102211121211121211122221211111122122122111212211122212221222112222111221121111111111111111111111111111111", "positions_angstrom": [[9.438, 1.567, 7.551], [3.667, 6.087, 7.71], [10.252, 8.343, 5.93], [7.912, 2.169, 7.704], [0.241, 3.894, 8.832], [2.227, 8.96, 12.98], [4.095, 9.376, 17.03], [0.986, 3.529, 7.459], [6.335, 0.138, 7.465], [5.067, 1.542, 14.845], [5.757, 9.453, 10.544], [3.45, 8.221, 9.234], [4.907, 9.695, 5.574], [1.509, 1.733, 11.101], [9.073, 8.654, 8.43], [10.473, 6.542, 12.612], [1.432, 6.406, 11.898], [7.368, 10.441, 14.616], [1.228, 5.793, 10.413], [10.12, 4.4, 13.946], [2.976, 10.188, 12.293], [6.686, 6.583, 13.565], [8.148, 9.042, 14.272], [10.112, 4.752, 17.049], [10.355, 5.069, 9.894], [6.342, 1.71, 7.82], [2.511, 9.424, 8.644], [1.383, 8.343, 6.134], [1.738, 0.645, 14.453], [2.467, 2.821, 7.581], [5.47, 8.047, 7.514], [5.261, 2.635, 7.004], [6.169, 1.022, 12.074], [9.355, 0.16, 6.77], [1.267, 4.969, 6.784], [10.402, 2.577, 6.695], [9.43, 6.233, 9.17], [3.481, 10.419, 5.985], [10.253, 1.352, 8.945], [1.62, 10.167, 9.736], [5.388, 6.79, 9.81], [2.72, 5.62, 6.464], [4.268, 0.302, 17.736], [9.577, 4.532, 11.236], [6.192, 1.553, 9.453], [5.902, 7.343, 12.331], [2.921, 1.163, 11.67], [7.583, 8.795, 6.185], [6.082, 9.27, 6.65], [5.571, 0.581, 10.586], [6.13, 7.857, 10.812], [9.071, 7.697, 9.69], [2.229, 6.995, 5.7], [9.902, 0.27, 11.216], [9.071, 9.065, 6.841], [2.196, 9.582, 5.415], [0.588, 9.347, 13.08], [1.453, 8.596, 7.74], [3.56, 4.339, 5.797], [7.677, 7.718, 10.444], [3.37, 10.364, 7.626], [10.151, 8.276, 10.75], [4.518, 7.212, 8.523], [3.714, 2.834, 6.484], [8.503, 9.171, 12.693], [3.195, 3.875, 10.926], [9.906, 9.334, 11.937], [9.472, 5.232, 12.745], [3.198, 1.373, 17.092], [0.545, 0.793, 10.201], [4.027, 1.043, 10.507], [3.457, 1.497, 5.554], [0.475, 9.612, 23.514], [3.979, 1.839, 23.722], [8.28, 5.249, 19.326], [2.251, 8.501, 21.848], [5.719, 0.365, 21.258], [7.478, 0.366, 25.103], [1.13, 6.785, 15.543], [7.474, 9.612, 23.516], [1.196, 9.588, 16.716], [5.614, 6.5, 18.136], [2.126, 7.268, 18.092], [5.726, 6.773, 25.534], [7.565, 4.256, 21.398], [3.977, 0.365, 25.101], [0.461, 9.942, 21.392], [7.51, 9.675, 21.349], [2.69, 8.054, 16.412], [2.226, 8.204, 23.998], [9.227, 2.957, 24.018], [9.225, 4.331, 25.487], [2.228, 1.516, 25.538], [9.355, 7.145, 20.302], [5.727, 8.203, 23.998], [2.154, 7.307, 19.99], [2.982, 2.028, 15.172], [5.525, 7.163, 20.114], [4.188, 4.3, 21.387], [5.901, 1.666, 19.735], [3.892, 9.828, 21.324], [7.476, 5.623, 25.113], [3.976, 5.623, 25.112], [5.653, 8.404, 21.854], [9.226, 6.772, 25.533], [5.725, 9.577, 25.465], [9.909, 0.974, 15.718], [2.224, 4.331, 25.487], [5.727, 2.955, 24.019], [3.295, 3.922, 14.58], [0.272, 0.559, 19.382], [3.979, 8.453, 19.872], [0.476, 5.622, 25.111], [5.822, 3.131, 21.935], [3.974, 4.363, 23.533], [0.477, 0.366, 25.101], [9.219, 0.427, 21.478], [2.305, 5.455, 12.893], [2.103, 3.671, 18.374], [0.475, 4.364, 23.532], [5.726, 4.331, 25.487], [7.477, 4.365, 23.532], [3.631, 5.993, 20.516], [0.477, 1.841, 23.723], [9.229, 9.576, 25.466], [2.225, 6.772, 25.532], [2.187, 0.588, 21.275], [3.976, 7.087, 23.716], [0.475, 7.086, 23.715], [9.227, 8.202, 23.998], [0.401, 8.495, 20.016], [5.983, 5.518, 21.13], [2.228, 2.955, 24.018], [9.227, 1.515, 25.54], [7.476, 7.086, 23.715], [7.478, 1.841, 23.724], [7.444, 8.024, 20.053], [9.19, 3.162, 22.011], [0.261, 4.33, 21.436], [5.729, 1.516, 25.54], [2.227, 9.578, 25.467], [3.736, 6.28, 16.183], [9.211, 8.429, 21.893], [3.972, 9.611, 23.513], [7.958, 5.76, 12.995], [8.986, 1.932, 17.87], [2.241, 7.79, 11.869], [7.19, 7.812, 14.521], [7.565, 2.793, 19.956], [3.826, 0.418, 19.35], [3.644, 4.095, 12.55], [2.216, 3.524, 21.637], [9.389, 7.292, 18.078], [0.674, 5.936, 20.309], [7.699, 0.316, 19.569], [3.388, 2.145, 12.884], [7.43, 2.731, 14.018], [5.29, 4.46, 12.441], [5.401, 5.659, 16.51], [6.496, 1.36, 13.862], [9.188, 1.505, 19.468], [4.286, 2.968, 19.876], [2.156, 2.147, 19.412], [9.497, 8.908, 15.108], [2.748, 8.606, 14.421], [10.504, 2.967, 19.95], [5.724, 0.989, 17.861], [7.479, 5.733, 16.476], [5.759, 5.782, 14.615], [1.256, 4.861, 15.388], [8.788, 5.703, 17.668], [1.308, 2.917, 15.784], [5.21, 4.027, 16.853], [0.392, 10.204, 15.283], [9.08, 5.667, 21.664]]}, "run_times": ["melt and quench of 2 cells with the learned potential PET-MAD, 64 runs (175 atoms): 2,319 to 5,600 s each on 4 vCPUs (AMD EPYC, Intel Xeon).", "r²SCAN relaxation, 127 runs (175 atoms): 278 to 2,631 s each on 16 vCPUs (AMD EPYC, Intel Xeon).", "HSE06 single point, 4 runs (175 atoms): 526 to 1,227 s each on 16 vCPUs (AMD EPYC, Intel Xeon)."]}